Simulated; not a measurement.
{"material": "GaN with Y on 8.33% of the cation sites, as a (0001) film at -3% biaxial strain", "series": ["GaN with 4 X on cation sites, in a cell of 48 formula units, as a film at -3% strain: the element X changes", "Wurtzites with 4 Y on cation sites, in a cell of 48 formula units, as a film at -3% strain: the host changes", "GaN with 4 Y on cation sites, in a cell of 48 formula units, as a film: the strain changes", "GaN with n Y on cation sites, in a cell of 48 formula units, as a film at -3% strain: the number n changes"], "method": "Plane-wave PAW DFT in our DFT code, with static nuclei, in a neutral periodic cell of 48 formula units, Ga44Y4N48. Structures were searched with the learned potential PET-MAD, which also proposed the steps, and relaxed on r²SCAN+rVV10's forces at the k-point (¼, ¼, ¼). Values in r²SCAN, PBEsol and LDA are each relaxed again in that functional, on its own lattice, and HSE06's are single points on the r²SCAN+rVV10 structures. Energies, gaps and charges are taken on four k-points that include Γ, after a search for lower electronic states, which also tries spin in the main method, and in the others if the gap is narrow. A gap is between the last filled and the first empty level there, a defect's included. The smooth cutoff is centred at 570 eV, or 510 eV in HSE06. The film is a bulk cell with no surfaces, whose plane is held at this strain from the same composition's stress-free wurtzite phase (positive is tensile). Its height is free. The cations are in one fixed quasi-random arrangement. VASP 6.6.1 repeated the r²SCAN+rVV10 points at (¼, ¼, ¼) and 600 eV. Coordinations are Hoppe's effective ones, with their weighted bond lengths. The dopants' and vacancies' sites aren't searched again in the reversed state, so it can differ in energy. Uniform reversal is a climbing elastic band on which the columns of atoms along c are held in step. The atoms are otherwise free. A barrier is its top over the starting state. That top wasn't tested for a second unstable direction, so a lower way may lie beside it. The polarisation is half the charge that a reversal moves along c, by Berry phases. Those phases, and the images' and the reversed state's energies, are at (¼, ¼, ¼). The steepest slope is the field along c at which the band's own path would run downhill throughout. Nothing is relaxed in a field, so it only estimates the intrinsic coercive field. Real films switch by nuclei and moving walls, at lower fields. The free path holds no atoms, and its barrier depends on the cell's size. It was searched with PET-MAD, on which its way between the saddles rests. The other methods have only the saddle that is highest in the main one.", "known_errors": ["The checks against measurements give mean differences, for r²SCAN+rVV10 unless another method is named. Our marks were set beforehand. A value's is in brackets, and changes between compositions or stresses have to be within 50% of their size, with 80% going the right way.", "The polarisation, against the remanent one of AlScN, AlBN, AlYN, AlGdN, GaScN and ZnMgO films: 7% off on 15 values (mark 10%); the changes are 37% off; 6 of 6 go the right way. This met our marks.", "The steepest slope of a uniform reversal's energy against its polarisation, in stress-free cells, against alloy films' coercive fields: 4.0 times as large on 9 values (mark 50%). This missed our marks. In clamped AlScN it's 6 times. Films switch by nuclei and moving walls.", "That slope's relative changes, against those of coercive fields: the changes are 39% off; 12 of 14 go the right way. This met our marks.", "Barriers have no measured values. Other dopants weren't checked, nor the effects of vacancies.", "VASP's r²SCAN+rVV10 differs by 1% on 6 barriers (of 228 meV per formula unit on average).", "In undoped crystals, on 24 barriers (of 409 meV per formula unit on average), the differences from the RPA are 3% for r²SCAN+rVV10, 4% for r²SCAN, 8% for PBEsol, 4% for LDA and 2% for HSE06.", "The free path is searched twice, the second time harder, and the lower sound one is kept. ", "Our DFT code warns that the Berry phases' mesh is coarse, but 2×2×4 k-points changed 7 polarisations by 0.2% at most.", "Another quasi-random arrangement of the dopants changed 12 uniform barriers by 4% on average, and 19 meV per formula unit at most."], "starting_state": {"r²SCAN+rVV10": {"a_A": 3.135, "c_A": 5.315, "c_over_a": 1.696, "mean_u": 0.37, "least_and_most_buckling_of_a_column_A": [0.57, 0.75], "volume_per_cation_site_A3": 22.61, "by_element": {"Ga": {"coordination": 4.0, "bond_A": 1.926, "bader_charge_e": 1.66}, "Y": {"coordination": 4.0, "bond_A": 2.17, "bader_charge_e": 1.98}, "N": {"coordination": 3.9, "bond_A": 1.934, "bader_charge_e": -1.69}}, "mean_stress_in_the_plane_GPa": -12.6}, "gap_eV": {"r²SCAN+rVV10": 2.45, "HSE06": 3.33}}, "uniform_reversal": {"by the layered hexagonal structure": {"motion": "Each buckled layer flattens, and buckles the other way.", "barrier_meV_per_formula_unit": {"r²SCAN+rVV10": 620.4, "r²SCAN": 584.9, "PBEsol": 584.0, "LDA": 619.5, "HSE06": 599.3, "r²SCAN+rVV10 in VASP": 624.5}, "polarisation_uC_per_cm2": {"r²SCAN+rVV10": 141.0, "r²SCAN": 140.0, "PBEsol": 140.6, "LDA": 143.7}, "reversed_state's_energy_meV_per_formula_unit": {"r²SCAN+rVV10": 0.3, "r²SCAN": 0.3, "PBEsol": 0.2, "LDA": 0.2}, "no_field": "In r²SCAN+rVV10, r²SCAN, PBEsol and LDA the band takes another way, or is too irregular for one.", "r²SCAN+rVV10": {"anions'_mean_travel_against_the_cations_A": 1.383, "effective_charge_of_an_anion_over_that_travel_e": -2.88, "images": {"charge_switched_uC_per_cm2": [0.0, 0.9, 10.1, 31.3, 62.4, 95.6, 130.8, 176.1, 216.0, 249.0, 272.3, 281.0, 282.0], "energy_meV_per_formula_unit": [0.0, 11.0, 87.1, 250.7, 453.7, 585.5, 621.2, 597.8, 471.6, 266.0, 83.5, 12.6, 0.3], "largest_force_left_eV_per_A": 0.06}}, "top": {"r²SCAN+rVV10": {"a_A": 3.135, "c_A": 5.812, "c_over_a": 1.854, "mean_u": 0.4897, "least_and_most_buckling_of_a_column_A": [0.03, 0.07], "volume_per_cation_site_A3": 24.73, "by_element": {"Ga": {"coordination": 3.2, "bond_A": 1.846, "bader_charge_e": 1.64}, "Y": {"coordination": 4.2, "bond_A": 2.209, "bader_charge_e": 2.04}, "N": {"coordination": 3.0, "bond_A": 1.851, "bader_charge_e": -1.67}}, "mean_stress_in_the_plane_GPa": -17.9}, "gap_eV": {"r²SCAN+rVV10": 1.93, "HSE06": 2.78}}}}, "lowest_free_path_found": {"search": "PET-MAD relaxed 10 paths, towards 1 reversed state. The one that was kept, by its r²SCAN+rVV10 top, began as the route by the layered hexagonal structure, taken by single columns. It has 20 high summits in PET-MAD, of which r²SCAN+rVV10 refined 1.", "barrier_meV_per_formula_unit": {"r²SCAN+rVV10": 108.9, "r²SCAN": 102.3, "PBEsol": 102.5, "LDA": 110.0, "HSE06": 99.6, "r²SCAN+rVV10 in VASP": 109.9}, "r²SCAN+rVV10": {"barrier_eV_per_cell": 5.23, "barrier_over_the_lowest_uniform_one": 0.18, "columns_at_the_top": {"under a fifth of the way": 4, "on their way": 1, "over four fifths of the way": 19}}, "top": {"r²SCAN+rVV10": {"a_A": 3.135, "c_A": 5.45, "c_over_a": 1.739, "mean_u": 0.5832, "least_and_most_buckling_of_a_column_A": [-0.8, 0.81], "volume_per_cation_site_A3": 23.19, "by_element": {"Ga": {"coordination": 3.9, "bond_A": 1.92, "bader_charge_e": 1.66}, "Y": {"coordination": 4.0, "bond_A": 2.179, "bader_charge_e": 1.99}, "N": {"coordination": 3.8, "bond_A": 1.929, "bader_charge_e": -1.69}}, "mean_stress_in_the_plane_GPa": -12.5}, "gap_eV": {"r²SCAN+rVV10": 2.37, "HSE06": 3.25}}}, "changes": {"from": "GaN with Y on 8.33% of the cation sites, as a (0001) film at 0% biaxial strain", "the barrier to uniform reversal by the layered hexagonal structure, in meV per formula unit": {"r²SCAN+rVV10": 112.5, "r²SCAN": 85.7, "PBEsol": 103.0, "LDA": 113.6, "HSE06": 93.7, "methods_agree_on_the_sign": "yes"}, "the barrier on the lowest free path found, in meV per formula unit": {"r²SCAN+rVV10": 7.0, "r²SCAN": 6.7, "PBEsol": 6.7, "LDA": 7.1, "HSE06": 6.5, "methods_agree_on_the_sign": "yes"}, "the polarisation that reverses by the layered hexagonal structure, in μC/cm²": {"r²SCAN+rVV10": 13.8, "r²SCAN": 13.4, "PBEsol": 13.6, "LDA": 14.2, "methods_agree_on_the_sign": "yes"}}, "r²SCAN+rVV10_structure_at_the_top_by_the_layered_hexagonal_structure": {"cell_A": [[9.404, 0.0, 0.0], [0.0, 10.859, 0.0], [0.0, 0.0, 11.624]], "fractional_positions": {"Ga": "0.0049 0.0002 0.9600; 0.1721 0.2556 0.0047; 0.0044 0.1580 0.1775; 0.1630 0.4267 0.2128; 0.9846 0.9877 0.4533; 0.1456 0.2508 0.4002; 0.9941 0.1760 0.7493; 0.1507 0.4154 0.7061; 0.0047 0.5068 0.9909; 0.1809 0.7488 0.9450; 0.0179 0.6797 0.2051; 0.1843 0.9123 0.1649; 0.9853 0.4995 0.4667; 0.1447 0.7509 0.4608; 0.9973 0.6634 0.7594; 0.1577 0.9190 0.7158; 0.3410 0.0054 0.9558; 0.4985 0.2530 0.9992; 0.3385 0.1659 0.2181; 0.5026 0.4106 0.2314; 0.5140 0.2483 0.4569; 0.3175 0.1616 0.7009; 0.3360 0.5016 0.9651; 0.5003 0.7486 0.9776; 0.3328 0.6695 0.2391; 0.5068 0.9226 0.2595; 0.5062 0.7485 0.4698; 0.3185 0.6744 0.6760; 0.4961 0.9196 0.6695; 0.6653 0.9950 0.9602; 0.8343 0.2488 0.9759; 0.6718 0.1582 0.1849; 0.8375 0.4103 0.1948; 0.6799 0.0026 0.4808; 0.8410 0.2438 0.4770; 0.6562 0.1596 0.7517; 0.8329 0.4219 0.7882; 0.6618 0.5057 0.9809; 0.8320 0.7536 0.9652; 0.8526 0.9213 0.2194; 0.6764 0.4965 0.4981; 0.8327 0.7439 0.5261; 0.6587 0.6792 0.7320; 0.8334 0.9198 0.7386", "Y": "0.3074 0.0074 0.4486; 0.4959 0.4147 0.7339; 0.3174 0.4871 0.4664; 0.6871 0.6672 0.2483", "N": "0.0063 0.9936 0.1492; 0.1642 0.2499 0.2051; 0.0047 0.1536 0.4607; 0.1200 0.4164 0.3911; 0.0021 0.0071 0.7537; 0.1541 0.2496 0.6892; 0.0095 0.1746 0.9556; 0.1774 0.4251 0.0182; 0.9920 0.5137 0.1763; 0.1888 0.7386 0.1535; 0.0009 0.6561 0.5126; 0.1288 0.8995 0.3946; 0.0062 0.4947 0.7707; 0.1651 0.7553 0.7419; 0.9998 0.6725 0.9415; 0.1784 0.9169 0.9757; 0.3331 0.9979 0.2363; 0.5040 0.2501 0.1834; 0.3368 0.2046 0.4078; 0.5190 0.4044 0.5111; 0.3178 0.9965 0.6597; 0.4786 0.2208 0.7605; 0.3327 0.1634 0.0003; 0.4992 0.4133 0.9436; 0.3406 0.5000 0.2549; 0.4892 0.7562 0.2696; 0.3217 0.6872 0.4827; 0.5140 0.9207 0.4625; 0.3063 0.5044 0.6706; 0.5001 0.7484 0.6666; 0.3490 0.6617 0.9230; 0.4992 0.9127 0.9555; 0.6765 0.9906 0.2113; 0.8411 0.2441 0.1884; 0.6777 0.1633 0.4367; 0.8361 0.4067 0.5059; 0.6589 0.9962 0.7196; 0.8179 0.2533 0.7543; 0.6673 0.1608 0.9896; 0.8343 0.4189 0.9666; 0.6651 0.4820 0.1855; 0.8802 0.7678 0.2716; 0.6778 0.6587 0.4557; 0.8350 0.9145 0.5199; 0.6767 0.5245 0.7815; 0.8341 0.7501 0.7084; 0.6708 0.6754 0.0155; 0.8332 0.9169 0.9277"}}, "run_times": ["one route's r²SCAN+rVV10 relaxations and elastic bands in our DFT code, with starts and steps from PET-MAD (96 atoms): 2,033 s on 8 vCPUs (Intel Xeon).", "a search for paths with PET-MAD, and its r²SCAN+rVV10 saddles in our DFT code, 2 runs (96 atoms): 3,804 to 9,081 s each on 16 vCPUs (Intel Xeon).", "r²SCAN+rVV10 single points in our DFT code, with a search for lower electronic states and Bader charges (96 atoms): 1,082 s on 8 vCPUs (Intel Xeon).", "the phases, bands and saddle relaxed again in r²SCAN, in our DFT code, with steps from PET-MAD (96 atoms): 1,336 s on 8 vCPUs (AMD EPYC).", "r²SCAN single points in our DFT code, with a search for lower electronic states (96 atoms): 510 s on 8 vCPUs (Intel Xeon).", "the phases, bands and saddle relaxed again in PBEsol, in our DFT code, with steps from PET-MAD (96 atoms): 1,621 s on 8 vCPUs (Intel Xeon).", "PBEsol single points in our DFT code, with a search for lower electronic states (96 atoms): 81 s on 8 vCPUs (AMD EPYC 9755).", "the phases, bands and saddle relaxed again in LDA, in our DFT code, with steps from PET-MAD (96 atoms): 435 s on 8 vCPUs (AMD EPYC).", "LDA single points in our DFT code, with a search for lower electronic states (96 atoms): 112 s on 8 vCPUs (Intel Xeon).", "HSE06 single points in our DFT code, with a search for lower electronic states (96 atoms): 31 s on one H100.", "r²SCAN+rVV10 single points in our DFT code, with a search for lower electronic states and Berry phases (96 atoms): 804 s on 8 vCPUs (Intel Xeon).", "r²SCAN single points in our DFT code, with a search for lower electronic states and Berry phases (96 atoms): 490 s on 8 vCPUs (AMD EPYC).", "PBEsol single points in our DFT code, with a search for lower electronic states and Berry phases (96 atoms): 152 s on 8 vCPUs (AMD EPYC).", "LDA single points in our DFT code, with a search for lower electronic states and Berry phases (96 atoms): 131 s on 8 vCPUs (AMD EPYC)."]}